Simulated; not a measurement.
{"series": "on bare Pt(111): WL₆ dissociates at its bond to L", "what_changes": "the ligand L", "about": "These values are gathered from the members' own records, and the series may have further members that aren't given here. A pair of members is compared in the methods that have both. The methods disagree on it if two put it in opposite orders, each by more than any stated margin, and it's otherwise too close to tell if one is within that margin. Signs are counted likewise. A percentage is null where the mean size is within the margin. Agreement between methods doesn't show that they're right.", "quantities": [{"quantity": "the barrier from the lowest earlier minimum on the surface to the saddle, in eV", "methods_and_checks": ["Plane-wave PAW DFT on slabs in the DFT code, with no zero-point terms. A learned potential proposed the structures, r²SCAN+rVV10 converged them, and any other method is a single point on those. This sort of step missed our check against measurements. Against 10 barriers from the gas to the dissociation of H₂, CH₄ and NH₃ on elemental metals, derived from experiments, r²SCAN+rVV10 was off by 0.34 eV on average (55% of their mean size), and too low in 9. Of 24 differences over 0.3 eV between those cases, r²SCAN+rVV10 had the right sign in 24, and was off by 0.26 eV (35%) on average. Most of the references are for a rigid face, where ours relaxes. That of H₂ on Ru is on the way in from the gas, where ours is a later saddle. No precursor was checked. RPBE has no dispersion term, so can put a state that dispersion binds, as it does a large adsorbed molecule, far too high. The methods' agreement is therefore also counted without it."], "members": [{"member": "CO", "note": "Its own record lists a doubt.", "r²SCAN+rVV10": 0.07, "rev-vdW-DF2": 0.1, "RPBE": 0.1}, {"member": "F", "note": "Its own record lists a doubt.", "r²SCAN+rVV10": 0.95, "rev-vdW-DF2": 1.22, "RPBE": 1.81}], "agreement": {"margin": 0.03, "all methods but RPBE": {"on_each_member's_sign": {"agree": 2, "disagree": 0}, "on_each_pair's_order": {"agree": 1, "disagree": 0}}, "all methods": {"on_each_member's_sign": {"agree": 2, "disagree": 0}, "on_each_pair's_order": {"agree": 1, "disagree": 0}}, "rev-vdW-DF2 against r²SCAN+rVV10": {"on_each_member's_sign": {"agree": 2, "disagree": 0}, "on_each_pair's_order": {"agree": 1, "disagree": 0}, "mean_difference": 0.15, "mean_absolute_difference_as_percent_of_the_mean_size": 29.4, "mean_absolute_difference_in_changes_between_members_as_percent_of_their_mean_size": 27.3}, "RPBE against r²SCAN+rVV10": {"on_each_member's_sign": {"agree": 2, "disagree": 0}, "on_each_pair's_order": {"agree": 1, "disagree": 0}, "mean_difference": 0.445, "mean_absolute_difference_as_percent_of_the_mean_size": 87.3, "mean_absolute_difference_in_changes_between_members_as_percent_of_their_mean_size": 94.3}}}, {"quantity": "the largest rise on the whole way from the reactants to the products, any desorption included, in eV", "methods_and_checks": ["Plane-wave PAW DFT on slabs in the DFT code, with no zero-point terms. A learned potential proposed the structures, r²SCAN+rVV10 converged them, and any other method is a single point on those. This sort of step missed our check against measurements. Against 10 barriers from the gas to the dissociation of H₂, CH₄ and NH₃ on elemental metals, derived from experiments, r²SCAN+rVV10 was off by 0.34 eV on average (55% of their mean size), and too low in 9. Of 24 differences over 0.3 eV between those cases, r²SCAN+rVV10 had the right sign in 24, and was off by 0.26 eV (35%) on average. Most of the references are for a rigid face, where ours relaxes. That of H₂ on Ru is on the way in from the gas, where ours is a later saddle. No precursor was checked. RPBE has no dispersion term, so can put a state that dispersion binds, as it does a large adsorbed molecule, far too high. The methods' agreement is therefore also counted without it."], "members": [{"member": "CO", "note": "Its own record lists a doubt.", "r²SCAN+rVV10": 0.07, "rev-vdW-DF2": 0.1, "RPBE": 0.1}, {"member": "F", "note": "Its own record lists a doubt.", "r²SCAN+rVV10": 0.95, "rev-vdW-DF2": 1.22, "RPBE": 2.11}], "agreement": {"margin": 0.03, "all methods but RPBE": {"on_each_member's_sign": {"agree": 2, "disagree": 0}, "on_each_pair's_order": {"agree": 1, "disagree": 0}}, "all methods": {"on_each_member's_sign": {"agree": 2, "disagree": 0}, "on_each_pair's_order": {"agree": 1, "disagree": 0}}, "rev-vdW-DF2 against r²SCAN+rVV10": {"on_each_member's_sign": {"agree": 2, "disagree": 0}, "on_each_pair's_order": {"agree": 1, "disagree": 0}, "mean_difference": 0.15, "mean_absolute_difference_as_percent_of_the_mean_size": 29.4, "mean_absolute_difference_in_changes_between_members_as_percent_of_their_mean_size": 27.3}, "RPBE against r²SCAN+rVV10": {"on_each_member's_sign": {"agree": 2, "disagree": 0}, "on_each_pair's_order": {"agree": 1, "disagree": 0}, "mean_difference": 0.595, "mean_absolute_difference_as_percent_of_the_mean_size": 116.7, "mean_absolute_difference_in_changes_between_members_as_percent_of_their_mean_size": 128.4}}}, {"quantity": "the saddle's energy from the gas, in eV", "methods_and_checks": ["Plane-wave PAW DFT on slabs in the DFT code, with no zero-point terms. A learned potential proposed the structures, r²SCAN+rVV10 converged them, and any other method is a single point on those. This sort of step missed our check against measurements. Against 10 barriers from the gas to the dissociation of H₂, CH₄ and NH₃ on elemental metals, derived from experiments, r²SCAN+rVV10 was off by 0.34 eV on average (55% of their mean size), and too low in 9. Of 24 differences over 0.3 eV between those cases, r²SCAN+rVV10 had the right sign in 24, and was off by 0.26 eV (35%) on average. Most of the references are for a rigid face, where ours relaxes. That of H₂ on Ru is on the way in from the gas, where ours is a later saddle. No precursor was checked. RPBE has no dispersion term, so can put a state that dispersion binds, as it does a large adsorbed molecule, far too high. The methods' agreement is therefore also counted without it."], "members": [{"member": "CO", "note": "Its own record lists a doubt.", "r²SCAN+rVV10": -2.72, "rev-vdW-DF2": -2.0, "RPBE": 0.04}, {"member": "F", "note": "Its own record lists a doubt.", "r²SCAN+rVV10": 0.51, "rev-vdW-DF2": 0.97, "RPBE": 2.11}], "agreement": {"margin": 0.03, "all methods but RPBE": {"on_each_member's_sign": {"agree": 2, "disagree": 0}, "on_each_pair's_order": {"agree": 1, "disagree": 0}}, "all methods": {"on_each_member's_sign": {"agree": 1, "disagree": 1}, "on_each_pair's_order": {"agree": 1, "disagree": 0}}, "rev-vdW-DF2 against r²SCAN+rVV10": {"on_each_member's_sign": {"agree": 2, "disagree": 0}, "on_each_pair's_order": {"agree": 1, "disagree": 0}, "mean_difference": 0.59, "mean_absolute_difference_as_percent_of_the_mean_size": 36.5, "mean_absolute_difference_in_changes_between_members_as_percent_of_their_mean_size": 8.0}, "RPBE against r²SCAN+rVV10": {"on_each_member's_sign": {"agree": 1, "disagree": 1}, "on_each_pair's_order": {"agree": 1, "disagree": 0}, "mean_difference": 2.18, "mean_absolute_difference_as_percent_of_the_mean_size": 135.0, "mean_absolute_difference_in_changes_between_members_as_percent_of_their_mean_size": 35.9}}}, {"quantity": "the adsorption energy, in eV", "methods_and_checks": ["Plane-wave PAW DFT on slabs in the DFT code, with no zero-point terms. A learned potential proposed the structures, r²SCAN+rVV10 converged them, and any other method is a single point on those. This sort of step missed our check against measurements. Against 10 barriers from the gas to the dissociation of H₂, CH₄ and NH₃ on elemental metals, derived from experiments, r²SCAN+rVV10 was off by 0.34 eV on average (55% of their mean size), and too low in 9. Of 24 differences over 0.3 eV between those cases, r²SCAN+rVV10 had the right sign in 24, and was off by 0.26 eV (35%) on average. Most of the references are for a rigid face, where ours relaxes. That of H₂ on Ru is on the way in from the gas, where ours is a later saddle. No precursor was checked. RPBE has no dispersion term, so can put a state that dispersion binds, as it does a large adsorbed molecule, far too high. The methods' agreement is therefore also counted without it."], "members": [{"member": "CO", "note": "Its own record lists a doubt.", "r²SCAN+rVV10": -2.79, "rev-vdW-DF2": -2.11, "RPBE": -0.06}, {"member": "F", "note": "Its own record lists a doubt.", "r²SCAN+rVV10": -0.44, "rev-vdW-DF2": -0.25, "RPBE": 0.3}], "agreement": {"margin": 0.03, "all methods but RPBE": {"on_each_member's_sign": {"agree": 2, "disagree": 0}, "on_each_pair's_order": {"agree": 1, "disagree": 0}}, "all methods": {"on_each_member's_sign": {"agree": 1, "disagree": 1}, "on_each_pair's_order": {"agree": 1, "disagree": 0}}, "rev-vdW-DF2 against r²SCAN+rVV10": {"on_each_member's_sign": {"agree": 2, "disagree": 0}, "on_each_pair's_order": {"agree": 1, "disagree": 0}, "mean_difference": 0.435, "mean_absolute_difference_as_percent_of_the_mean_size": 26.9, "mean_absolute_difference_in_changes_between_members_as_percent_of_their_mean_size": 20.9}, "RPBE against r²SCAN+rVV10": {"on_each_member's_sign": {"agree": 1, "disagree": 1}, "on_each_pair's_order": {"agree": 1, "disagree": 0}, "mean_difference": 1.73, "mean_absolute_difference_as_percent_of_the_mean_size": 107.4, "mean_absolute_difference_in_changes_between_members_as_percent_of_their_mean_size": 84.7}}}, {"quantity": "the reaction energy, in eV", "methods_and_checks": ["Plane-wave PAW DFT on slabs in the DFT code, with no zero-point terms. A learned potential proposed the structures, r²SCAN+rVV10 converged them, and any other method is a single point on those. This sort of step missed our check against measurements. Against 10 barriers from the gas to the dissociation of H₂, CH₄ and NH₃ on elemental metals, derived from experiments, r²SCAN+rVV10 was off by 0.34 eV on average (55% of their mean size), and too low in 9. Of 24 differences over 0.3 eV between those cases, r²SCAN+rVV10 had the right sign in 24, and was off by 0.26 eV (35%) on average. Most of the references are for a rigid face, where ours relaxes. That of H₂ on Ru is on the way in from the gas, where ours is a later saddle. No precursor was checked. RPBE has no dispersion term, so can put a state that dispersion binds, as it does a large adsorbed molecule, far too high. The methods' agreement is therefore also counted without it."], "members": [{"member": "CO", "note": "Its own record lists a doubt.", "r²SCAN+rVV10": -4.03, "rev-vdW-DF2": -3.3, "RPBE": -1.04}, {"member": "F", "note": "Its own record lists a doubt.", "r²SCAN+rVV10": 0.38, "rev-vdW-DF2": 0.77, "RPBE": 1.73}], "agreement": {"margin": 0.03, "all methods but RPBE": {"on_each_member's_sign": {"agree": 2, "disagree": 0}, "on_each_pair's_order": {"agree": 1, "disagree": 0}}, "all methods": {"on_each_member's_sign": {"agree": 2, "disagree": 0}, "on_each_pair's_order": {"agree": 1, "disagree": 0}}, "rev-vdW-DF2 against r²SCAN+rVV10": {"on_each_member's_sign": {"agree": 2, "disagree": 0}, "on_each_pair's_order": {"agree": 1, "disagree": 0}, "mean_difference": 0.56, "mean_absolute_difference_as_percent_of_the_mean_size": 25.4, "mean_absolute_difference_in_changes_between_members_as_percent_of_their_mean_size": 7.7}, "RPBE against r²SCAN+rVV10": {"on_each_member's_sign": {"agree": 2, "disagree": 0}, "on_each_pair's_order": {"agree": 1, "disagree": 0}, "mean_difference": 2.17, "mean_absolute_difference_as_percent_of_the_mean_size": 98.4, "mean_absolute_difference_in_changes_between_members_as_percent_of_their_mean_size": 37.2}}}]}